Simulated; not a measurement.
{"formula": "BaCuAs", "space_group": "I4_1md", "property": "orbital make-up of the electronic states", "method": {"name": "r²SCAN+rVV10, with Löwdin's projections of the states", "program": "our DFT code", "known_error": "In our tests on 61 crystals, our DFT code and VASP agreed within 0.05 eV on a centre and 1 point on a share nine times in ten, but another choice of orbitals often changes a share by 10 to 60% of itself, and typically moves a centre by 0.1 eV, or by 0.3 for an early metal's d and 0.7 for a metal's p."}, "notes": ["Our DFT code projects the states on free atoms' orbitals, made orthogonal by Löwdin's method, and our own script averages over energy, so counts and shares are approximate.", "A shell's centre is the mean energy of the middle 80% of its filled states, over all its element's atoms, and its marks are the means around their 10% and 90% points. Its count includes its share of the bonds, so a formally empty shell has one too.", "Energies are from the valence-band top, and states are counted down to −12 eV, or −17 for Ba 5p, As 4s and As 4p. A shell may have gaps between its marks, so its centre is a mean and needn't be a level. Weight in a distant band can pull a mark far out, and the centre too.", "The shares of the highest filled and the lowest empty state are means over any states that are degenerate with them. Those within 0.3 eV can differ, since a flatter band nearby can outweigh that state.", "The rest of the states lies in shells that aren't named, such as most elements' outer s, or in no orbital, as between the atoms. Most metals' empty p shells aren't projected on, so their neighbours' counts and shares take in part of that weight.", "The empty d shell of Ba is projected on for the shares, and not for the counts.", "The d shell of Ba is wide enough to take in part of the neighbours' states, so its weight in the filled states can be too high.", "These states are calculated without spin–orbit coupling, which would split Ba 5p."], "caution": "The crystal's structure or ground state is in some doubt; see the notes after the results.", "structure": {"cell": {"a": 4.437, "c": 14.918}, "sites": [["Ba", "4a", 0, 0, 0], ["Cu", "4a", 0, 0, 0.4145], ["As", "4a", 0, 0, 0.582]], "relaxed_in": "r²SCAN+rVV10", "starting_structure": "a calculated one from the Alexandria database"}, "values": {"filled_shells": {"Ba 5p": {"electrons_per_atom": 6.0, "centre_eV": -13.23, "lower_mark_eV": -13.6, "upper_mark_eV": -12.2}, "Cu 3d": {"electrons_per_atom": 9.8, "centre_eV": -2.68, "lower_mark_eV": -3.3, "upper_mark_eV": -1.7}, "As 4s": {"electrons_per_atom": 1.8, "centre_eV": -10.17, "lower_mark_eV": -11.7, "upper_mark_eV": -8.0}, "As 4p": {"electrons_per_atom": 4.7, "centre_eV": -2.19, "lower_mark_eV": -4.3, "upper_mark_eV": -0.5}}, "shares_within_0.3_eV_of_the_valence_band_top_percent": {"As 4p": 54, "Cu 3d": 25, "Ba 5d": 17, "the rest": 4}, "shares_within_0.3_eV_of_the_conduction_band_bottom_percent": {"Ba 5d": 38, "As 4p": 13, "As 4s": 13, "Cu 3d": 10, "the rest": 26}, "shares_of_the_highest_filled_state_percent": {"As 4p": 50, "Cu 3d": 26, "Ba 5d": 20, "the rest": 4}, "shares_of_the_lowest_empty_state_percent": {"Ba 5d": 36, "As 4s": 16, "Cu 3d": 10, "As 4p": 8, "the rest": 30}}, "ground_state": {"method": "r²SCAN+rVV10", "program": "our DFT code", "energy_above_hull_meV_per_atom": 42, "magnetic_order": "none"}, "notes_on_the_results": {"notes": ["The highest energy at which Ba 5p holds most of the states is −12.90 eV, and the next band begins 1.85 eV above that.", "The remaining notes are on the crystal's structure and ground state.", "The crystal lies 42 meV per atom above another structure of this formula, one from the Materials Project in space group P6_3/mmc.", "In r²SCAN+rVV10, a gap as narrow as this crystal's is often half the real one, or less."]}, "run_times": {"this_property": ["Our DFT code, r²SCAN+rVV10 single point with density of states, 2 runs (6 atoms, 7×7×7 k-mesh, 13×13×13 k-mesh for the density of states): 32 to 44 s each on 16 vCPUs (Intel Xeon).", "Of these, the runs added for the analysis of the shells (methods run: r²SCAN+rVV10) used 12 vCPU-minutes.", "Of these, the runs added for the analysis of the band edges (methods run: r²SCAN+rVV10) used 8.5 vCPU-minutes.", "A calculation may also rest on runs that weren't added for it."]}}